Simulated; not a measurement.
{"formula": "MgPd2In", "space_group": "Cmcm", "property": "Bader charges", "method": {"name": "r²SCAN, with Bader's analysis of the density", "program": "our DFT code", "known_error": "In our tests on over 100 crystals, our DFT code's and VASP's mean charges of an element differed by 0.01 e in the median, and by about 0.3 e at most, in perchlorates, where our DFT code's match a calculation with all the electrons."}, "notes": ["A Bader charge is not an oxidation state: in a salt it's usually smaller, and in an alloy it also counts how the atoms share the space.", "Our own script averages the atoms' charges, and gives any maximum of the density on a bond between two like atoms of a non-metal or metalloid to those atoms.", "Electrons between the atoms, as in an electride, count as an atom's unless the density has a maximum there."], "structure": {"cell": {"a": 6.324, "b": 9.149, "c": 4.594}, "sites": [["Mg", "4c", 0, 0.1263, 0.25], ["Pd", "8g", 0.2488, 0.8806, 0.25], ["In", "4c", 0, 0.6322, 0.25]], "relaxed_in": "r²SCAN", "starting_structure": "a calculated one from the Alexandria database"}, "values": {"mean_charges_e": {"Mg": 1.6, "Pd": -1.03, "In": 0.47}, "mean_basin_volumes_Å3": {"Mg": 5.6, "Pd": 21.9, "In": 17.0}}, "ground_state": {"method": "r²SCAN", "program": "our DFT code", "energy_above_hull_meV_per_atom": 13, "magnetic_order": "none"}, "notes_on_the_results": {"notes": ["The remaining notes are on the crystal's structure and ground state.", "The crystal lies 13 meV per atom above another structure of this formula, one from the Materials Project in space group Fm-3m."]}, "run_times": {"this_property": ["Our DFT code, r²SCAN single point with Bader charges (8 atoms, 672 k-points): 43 s on 4 vCPUs (Intel Xeon)."]}}